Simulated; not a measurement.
{"formula": "CrMnInC", "space_group": "P-3m1", "property": "Bader charges", "method": {"name": "r²SCAN, with Bader's analysis of the density", "program": "our DFT code", "known_error": "In our tests on over 100 crystals, our DFT code's and VASP's mean charges of an element differed by 0.01 e in the median, and by about 0.3 e at most, in perchlorates, where our DFT code's match a calculation with all the electrons."}, "notes": ["Sites are numbered by element in the order of the structure's list, and are given only where an element's atoms differ by 0.05 e or more.", "A Bader charge is not an oxidation state: in a salt it's usually smaller, and in an alloy it also counts how the atoms share the space.", "Our own script averages the atoms' charges, and gives any maximum of the density on a bond between two like atoms of a non-metal or metalloid to those atoms.", "Electrons between the atoms, as in an electride, count as an atom's unless the density has a maximum there.", "The remaining notes are on the crystal's structure and ground state.", "r²SCAN puts the magnetic metals Cr, Fe and Co too low in energy beside many of their compounds, so one that has been made can seem unstable, most of all where that element is among its competing phases.", "r²SCAN can give a metal moments that are too large, or that the real one lacks, and can choose the wrong order."], "values": {"mean_charges_e": {"Cr": 1.04, "Mn": 0.83, "In": -0.33, "C": -1.54}, "charges_of_unlike_sites_e": {"C1": -1.64, "C2": -1.43}, "mean_basin_volumes_Å3": {"Cr": 10.4, "Mn": 10.7, "In": 21.7, "C": 10.7}}, "structure": {"cell": {"a": 3.058, "c": 13.204}, "sites": [["Cr", "2d", "1/3", "2/3", 0.0751], ["Mn", "2d", "1/3", "2/3", 0.4259], ["In", "2d", "1/3", "2/3", 0.7475], ["C", "1a", 0, 0, 0], ["C", "1b", 0, 0, 0.5]], "relaxed_in": "r²SCAN", "starting_structure": "a calculated one from the Open Quantum Materials Database"}, "ground_state": {"method": "r²SCAN", "program": "our DFT code", "energy_above_hull_meV_per_atom": 12, "magnetic_order": "antiferromagnetic"}, "run_times": {"this_property": ["Our DFT code, r²SCAN single point with Bader charges (16 atoms, 512 k-points, spin-polarised): 35 s on 16 vCPUs (Intel Xeon)."]}}